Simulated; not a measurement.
{"step": "IrCp(CO)2* → Ir(cyclo[CCHCHCHCH])(CO)2* + H*", "covered_by": "H*, 10 in the cell, or 5.5 a nm²", "abbreviations": {"Cp": "cyclopentadienyl, C5H5"}, "face": "Ir(211)", "about": "Part of a network of reactions for the thermal atomic layer deposition of Ir on itself. The slab was cut from the crystal at rev-vdW-DF2's lattice (a = 3.859 Å), and is 8.5 Å thick, with its lowest 50% of atoms held. It has (111) terraces three atoms wide, between (100) steps. In rev-vdW-DF2's tests of this slab with Cl, CO and an adatom, a finer k-mesh than the energies' moved an energy of adsorption by up to 0.008 eV (0.4%), a wider cell (where the site was the same) by 0.009 eV (0.5%), and more held layers by 0.02 eV (1.2%), where the percentages are of those energies' mean size.", "method": "Plane-wave PAW DFT in our DFT code. rev-vdW-DF2 made the structures and vibrations, from starts that learned potentials proposed, and r²SCAN+rVV10, optB88-vdW and RPBE are single points on those structures. optB88-vdW is close kin to rev-vdW-DF2, so their agreement shows little. RPBE has no dispersion, so it binds large fragments too weakly, to the slab and to each other. A star marks what is adsorbed. Energies are electronic, with no zero-point energy unless they say so. PET-MAD ran with D3 dispersion. The slab is Ir120, with its lowest 60 atoms held, in a cell of 1.82 nm² by 25 Å, with a dipole correction. Its k-mesh is 2×2 shifted for structures and 2×2 shifted for energies, which are extrapolated from a Gaussian smearing of 0.2 eV. Each energy had a search for lower electronic states. rev-vdW-DF2's also tested for a magnet, and the other methods have spin only where it found one. In a bond or a structure the slab's atoms are marked (s) and the layer's (l), and z is from the slab's highest atom under the layer alone. Atoms count as bonded within 1.22 times the sum of their covalent radii plus 0.1 Å, and hollows of different stacking aren't told apart. Wavenumbers are with the slab held still, so by the reduced mass the stretch of a bond to one of its atoms is too low, by up to about half where that atom is much the lighter. The layer is held still too, so the stretch of a heavy atom's bond to one of its light atoms can be several times too low. The layer's copies are spectators, and whatever the equation names is added to them. Every structure has that same count, which stay whole on the slab but are arranged anew, and its energy is taken against the layer alone, as its own search arranged it, which needn't be the lowest way. What is added can squeeze the spectators into the rest of a small cell, which can cost more than on a wide face at this coverage. Only a metal atom that is added, bare or in a complex, may bond to spectators, and not if one of its ligands is their like. Any other bond to one counts as another species, and so as another step. Whether such a layer would form, or last at a process's temperature, isn't tested here. Each reactant and product is at its lowest found, in a cell of its own with the whole layer. But IrCp(CO)2* was sought by landing the free molecule, so a lower form may lie behind a barrier. A path may pass through such a form, and the values still count from the given one.", "the_layer_alone_in_rev-vdW-DF2": {"copies_by_their_bonds": {"H to 2 Ir": 10}}, "search": "The learned potential PET-MAD began 18 scans and 40 guesses with the bonds half made, tried tops in 64 further arrangements of the spectators, and refined the lowest. DFT tried 3 of its lowest paths, and a lower one may exist. Moves between sites, of the spectators too, are taken to be faster than the step.", "known_errors": ["Against 15 barriers of small molecules on Ru, Rh, Ir and NiAl, derived from measurements (three are those of functionals that match molecular beams, one of them RPBE), the mean absolute error was 0.41 eV (46% of the mean size) in rev-vdW-DF2, 0.50 (55%) in r²SCAN+rVV10, 0.35 (39%) in optB88-vdW and 0.16 (18%) in RPBE. On average rev-vdW-DF2 put the 7 from the gas 0.56 eV (77%) too low, the 5 splittings on the surface 0.29 eV (31%) too low and the 3 recombinations 0.28 eV (22%) too high. In rev-vdW-DF2, 29 differences between them of over 0.2 eV (0.87 on average) were 58% off, and 86% had the right sign. So rev-vdW-DF2 missed our pass mark (0.2 eV and 25%, with differences under 50% off and 85% right in sign). RPBE met it. Trends between faces are barely tested. No measured case had a halogen, a precursor or a large ligand, or was on Mo or a silicide.", "In all 26 whole reactions that were checked against tabulated enthalpies (of metal halides, carbonyls and RuO₄), all four methods put the way from the gaseous precursor to the film too far uphill, by a mean 1.6 to 1.9 eV a molecule (47% to 57% of the mean size). Their spread doesn't show this error, and how it's shared among the steps is unknown.", "That check is of clean faces. Among spectators only two values were checked, water's binding among O on Ru and CO's barrier to burning among O on Rh (with 0.44 of a layer, against the measured 0.5), and the mean absolute error was 0.18 eV (20% of the mean size) in rev-vdW-DF2, 0.33 (37%) in r²SCAN+rVV10, 0.18 (21%) in optB88-vdW and 0.27 (30%) in RPBE. These are too few for a pass.", "A lower arrangement may exist. A fragment that is no step's reactant has seldom had such a start.", "Of 161 random states and tops on covered faces, a search twice as long from another seed found one lower by over 0.1 eV for 29 (18%), by 1.12 eV at most, and only a higher one for 25. It found one for 1 of the 2 that had none.", "In 14 random cases with no spin in the narrower cells, VASP's r²SCAN+rVV10 gave the saddles' heights over their two ends within 0.008 eV of this program's on average (1.0% of their mean size), and 0.04 eV at worst."], "outcome": "The top is a saddle that was converged on DFT's forces, with a negative curvature along its mode. DFT relaxations from its two sides gave the structures before and after it. Those could stop at 0.05 eV/Å, so either may be a shelf and no true minimum.", "top_above_the_reactants_eV": {"covered": {"rev-vdW-DF2": 0.76, "r²SCAN+rVV10": 0.72, "optB88-vdW": 0.72, "RPBE": 0.64, "range": "0.12 eV, 17% of their mean size (0.04 eV without RPBE)"}, "clean": {"rev-vdW-DF2": 0.72, "r²SCAN+rVV10": 0.69, "optB88-vdW": 0.69, "RPBE": 0.62}}, "top_above_the_free_molecule_eV": {"covered": {"rev-vdW-DF2": -2.87, "r²SCAN+rVV10": -3.52, "optB88-vdW": -2.68, "RPBE": -0.51, "range": "3.01 eV, 126% of their mean size (0.84 eV without RPBE)", "signs": "agree"}, "clean": {"rev-vdW-DF2": -4.17, "r²SCAN+rVV10": -4.82, "optB88-vdW": -4.03, "RPBE": -2.01}}, "rise_of_the_top_from_the_clean_face_eV": {"rev-vdW-DF2": 1.3, "r²SCAN+rVV10": 1.3, "optB88-vdW": 1.35, "RPBE": 1.51, "range": "0.21 eV, 15% of their mean size (0.05 eV without RPBE)", "signs": "agree"}, "entrance": "PET-MAD pressed the molecule through the layer onto the slab and lifted it off in several ways, and DFT relaxed only the highest point of the lowest one or two, with the height of its centre held and springs that keep its bonds from stretching far, which can raise it. A point whose layer then moved by over 0.8 Å is passed over, so the easiest way in may be lower. It lay 3.4 Å from the slab, and at -0.51 eV against the free molecule in rev-vdW-DF2. So no clear barrier over the gas was seen, but the potential may hide one further in.", "rates": {"about": "By transition-state theory, at kT/h over the highest in free energy of the top and the two sides, with no tunnelling, diffusion or count of equivalent paths. Where two fragments meet, a constant is per site, and is to be multiplied by both coverages. The adsorbate's atoms vibrate harmonically on a rigid slab, with imaginary modes and those under 50 cm⁻¹ raised to that, which understates the entropy of what is loosely bound. They leave out the layer's own vibrations and the entropy of its arrangements. The products apart have no energy here, so no rise to them is counted.", "°C": [200, 300, 400], "forward": {"rev-vdW-DF2_zero_point_change_to_the_top_eV": -0.16, "rev-vdW-DF2_prefactor_over_the_top_at_300_°C_per_s": "6.6e+13", "log10_rate_constant_per_s": {"rev-vdW-DF2": [7.3, 8.5, 9.4], "r²SCAN+rVV10": [7.7, 8.9, 9.7], "optB88-vdW": [7.7, 8.9, 9.7], "RPBE": [8.5, 9.6, 10.3], "range": [1.2, 1.1, 0.9], "range_without_RPBE": [0.4, 0.4, 0.3]}}, "from_the_gas": {"about": "Of an ideal gas that is trapped at every collision, and then either leaves or takes this step, on 15 sites a nm². It assumes a free way to where the path begins, which may be a ready hole in the layer, so the real chance may be orders of magnitude lower.", "collisions_per_site_and_s_at_10_Pa": [4600.0, 4100.0, 3800.0], "log10_chance_per_collision_if_the_way_in_is_free": {"rev-vdW-DF2": [0.0, 0.0, 0.0], "r²SCAN+rVV10": [0.0, 0.0, 0.0], "optB88-vdW": [0.0, 0.0, 0.0], "RPBE": [0.0, -0.2, -0.6], "range": [0.0, 0.2, 0.6], "range_without_RPBE": [0.0, 0.0, 0.0]}}}, "in_rev-vdW-DF2": {"apart": {"IrCp(CO)2*": "Ir to 5 Ir; C to 1 Ir (×5)", "H*": "H to 2 Ir"}, "along_the_path": {"before": {"eV_against_the_top_on_the_structures_mesh": -0.5, "parting_C4–H5_Å": 1.11, "bonded": "Ir to 5 Ir; C to 1 Ir (×3)"}, "top": {"eV_against_the_top_on_the_structures_mesh": 0.0, "parting_C4–H5_Å": 1.59, "bonded": "Ir to 5 Ir; C to 1 Ir (×3); H to 1 Ir"}, "after": {"eV_against_the_top_on_the_structures_mesh": -0.55, "parting_C4–H5_Å": 2.52, "bonded": "Ir to 5 Ir; C to 1 Ir (×2); C to 2 Ir; H to 2 Ir"}}, "at_the_top": {"bonds_to_the_slab_Å": {"Ir1–Ir(s)": [2.75, 2.79, 2.79, 2.79, 2.8], "C2–Ir(s)": [2.16], "C4–Ir(s)": [2.02], "H5–Ir(s)": [1.67], "C14–Ir(s)": [1.99]}, "own_bonds_Å": {"C2–C4": 1.46, "C4–C6": 1.43, "C6–C8": 1.39, "Ir1–C10": 2.22, "C2–C10": 1.49, "C8–C10": 1.45, "Ir1–C12": 1.87, "C12–O13": 1.16, "Ir1–C14": 2.1, "C14–O15": 1.18}, "bader_charge_e": -0.15, "bader_charges_e": {"Ir1": 0.36, "C2": -0.11, "C4": -0.15, "C6": -0.02, "C8": -0.03, "C10": -0.09, "C12": 0.95, "O13": -1.1, "C14": 0.82, "O15": -1.08}, "work_function_eV": {"the_layer_alone": 5.71, "with_it": 5.35}, "wavenumbers_cm-1": "827i 42 61 77 79 96 110 113 132 200 220 245 312 345 353 386 403 431 468 493 515 582 617 755 786 795 824 885 937 959 981 1046 1096 1155 1235 1285 1357 1412 1794 1890 1977 3045 3057 3103 3124", "to_the_nearest_spectators_Å": ["C14–H(l) 3.11", "H7–H(l) 3.12", "O13–H(l) 3.26"], "structure_Å": "Ir1 0.00 0.00 0.96; C2 -1.46 -2.28 2.08; H3 -2.44 -2.36 2.55; C4 -0.73 -3.47 1.63; H5 -1.52 -4.84 1.68; C6 0.63 -3.37 2.03; H7 1.41 -4.10 1.80; C8 0.82 -2.13 2.63; H9 1.77 -1.76 3.01; C10 -0.42 -1.38 2.66; H11 -0.65 -0.75 3.52; C12 1.22 0.92 2.04; O13 1.88 1.44 2.84; C14 -1.59 1.09 1.79; O15 -1.76 1.57 2.85; Ir(s) -0.21 1.29 -1.45; Ir(s) 0.34 -1.40 -1.43; Ir(s) 2.20 0.38 -0.72; Ir(s) -2.49 0.85 0.03; Ir(s) -1.87 -1.84 0.01; Ir(s) -1.37 -4.56 0.05; H(l) -1.29 3.78 0.27; H(l) 0.83 -6.76 0.28; H(l) 4.62 0.89 1.16"}}, "doubts": ["Some of these results are doubtful; see the notes after them."], "notes_on_the_results": {"doubts": ["IrCp(CO)2* has a ring that lies on the surface, and holds its Ir by only one carbon, so it's well on the way to splitting.", "IrCp(CO)2* on the clean face has a ring that lies on the slab, and holds its Ir by only one carbon, so it's well on the way to splitting.", "IrCp(CO)2* on the clean face has a pose 0.35 eV lower in rev-vdW-DF2 that counts as broken, though its Ir–C distance is only 2.79 Å, so its energy depends on where a bond is taken to end.", "In rev-vdW-DF2 3 of 5 starts of IrCp(CO)2* on the clean face didn't stay as they were. The lowest of those became Ir(CO)2* + (Cp)*, 0.52 eV below the given state, which may be short-lived.", "On PET-MAD 21 of 112 starts of IrCp(CO)2* on the clean face broke up, so it may split as it lands. Its state is only the lowest that stayed whole."]}, "run_times": ["a search for a fragment's layers with the learned potential PET-MAD (163 atoms): 3,599 s on 16 vCPUs (AMD EPYC).", "anneals by molecular dynamics, and relaxations with a learned potential, and not DFT (130 atoms): 64 s on one shared H100.", "relaxations with a learned potential, and not DFT (130 atoms): 1 s on one shared H100.", "rev-vdW-DF2 relaxation of a slab in our DFT code, 4 runs (130 atoms): 131 to 173 s each on 16 vCPUs (AMD EPYC).", "rev-vdW-DF2 single point on a slab in our DFT code, with a search for lower electronic states, 4 runs (130 to 145 atoms): 121 to 442 s each on 16 vCPUs (AMD EPYC).", "a search for a fragment's poses with the learned potential PET-MAD (135 atoms): 1,987 s on 16 vCPUs (AMD EPYC).", "a search for a step's saddles with the learned potential PET-MAD, 2 runs (135 to 145 atoms): 1,490 to 3,638 s each on 16 vCPUs (AMD EPYC, Intel Xeon).", "a search for a fragment's poses among spectators with the learned potential PET-MAD (145 atoms): 1,414 s on 16 vCPUs (AMD EPYC).", "rev-vdW-DF2 search for a saddle and its ends in our DFT code, with the learned potential PET-MAD choosing the steps (145 atoms): 16,133 s on 16 vCPUs (Intel Xeon).", "r²SCAN+rVV10 single point on a slab in our DFT code, with a search for lower electronic states, 2 runs (130 to 145 atoms): 549 to 595 s each on 16 vCPUs (Intel Xeon).", "optB88-vdW single point on a slab in our DFT code, with a search for lower electronic states, 2 runs (130 to 145 atoms): 123 to 171 s each on 16 vCPUs (AMD EPYC, Intel Xeon).", "RPBE single point on a slab in our DFT code, with a search for lower electronic states, 2 runs (130 to 145 atoms): 61 to 70 s each on 16 vCPUs (AMD EPYC).", "rev-vdW-DF2 force constants of an adsorbate by finite differences in our DFT code, 3 runs (145 atoms): 1,923 to 3,440 s each on 16 vCPUs (Intel Xeon)."]}